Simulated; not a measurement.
{"formula": "Zr4Os2N", "space_group": "Fd-3m", "property": "Bader charges", "method": {"name": "r²SCAN, with Bader's analysis of the density", "program": "our DFT code", "known_error": "In our tests on over 100 crystals, our DFT code's and VASP's mean charges of an element differed by 0.01 e in the median, and by about 0.3 e at most, in perchlorates, where our DFT code's match a calculation with all the electrons."}, "notes": ["Sites are numbered by element in the order of the structure's list, and are given only where an element's atoms differ by 0.05 e or more.", "A Bader charge is not an oxidation state: in a salt it's usually smaller, and in an alloy it also counts how the atoms share the space.", "Our own script averages the atoms' charges, and gives any maximum of the density on a bond between two like atoms of a non-metal or metalloid to those atoms.", "Electrons between the atoms, as in an electride, count as an atom's unless the density has a maximum there.", "The values leave out spin–orbit coupling."], "values": {"mean_charges_e": {"Zr": 1.57, "Os": -2.19, "N": -1.88}, "charges_of_unlike_sites_e": {"Zr1": 1.37, "Zr2": 1.63}, "mean_basin_volumes_Å3": {"Zr": 13.6, "Os": 25.9, "N": 12.5}}, "structure": {"origin_choice": 2, "cell": {"a": 12.39}, "sites": [["Zr", "16c", 0, 0, 0], ["Zr", "48f", 0.4399, 0.125, 0.125], ["Os", "32e", 0.2113, 0.2113, 0.2113], ["N", "16d", 0.5, 0.5, 0.5]], "relaxed_in": "r²SCAN", "starting_structure": "a calculated one from the Materials Project"}, "ground_state": {"method": "r²SCAN", "program": "our DFT code", "energy_above_hull_meV_per_atom": 32, "magnetic_order": "none"}, "notes_on_the_results": {"notes": ["The remaining notes are on the crystal's structure and ground state.", "Spin–orbit coupling takes the ground state's density of states at the Fermi level from 0.33 to 0.41 per eV per atom."]}, "run_times": {"this_property": ["Our DFT code, r²SCAN single point with Bader charges (28 atoms, 6×6×6 k-mesh): 20 s on 16 vCPUs (Intel Xeon)."]}}